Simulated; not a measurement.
{"formula": "Ra2MgB6O12", "space_group": "R-3", "property": "band gap", "method": {"name": "HSE06, without phonons or spin–orbit coupling, but for the values that name the coupling", "program": "dft"}, "notes": ["HSE06's band edges were sought on its k-mesh, at points where the ground state's bands lie at or near their edges, and where its own levels pointed to a narrower gap. So a place that symmetry doesn't fix is usually taken from those bands, and is only rough.", "The change that spin–orbit coupling makes to the gap is from HSE06 made self-consistent with it.", "Coordinates of k are in the reciprocal axes of the conventional cell.", "The remaining notes are on the crystal's structure and ground state.", "Nearly all the compounds of Ra from which the hull is built are copies of like elements' compounds, so a missing competing phase is likelier than usual."], "structure": {"cell": {"a": 7.181, "c": 16.823}, "sites": [["Ra", "6c", 0, 0, 0.2135], ["Mg", "3a", 0, 0, 0], ["B", "18f", 0.0596, 0.2229, 0.5891], ["O", "18f", 0.015, 0.7741, 0.078], ["O", "18f", 0.0562, 0.2131, 0.4108]], "relaxed_in": "r²SCAN", "starting_structure": "a guess, made by putting other elements into another crystal's structure, with its cell estimated from like compounds, by learned potentials and a fit to DFT's volumes"}, "values": {"band_gap_eV": 6.82, "gap_type": "indirect", "valence_top_at": "near k = (0.39, 0.33, 0.06)", "conduction_bottom_at": "Γ", "least_direct_gap_eV": 7.1, "least_direct_gap_at": "Γ", "band_gap_with_spin_orbit_eV": 6.8, "least_direct_gap_with_spin_orbit_eV": 7.08}, "ground_state": {"method": "r²SCAN", "program": "dft", "energy_above_hull_meV_per_atom": 0, "band_gap_eV": 5.76, "band_gap_with_spin_orbit_eV": 5.74, "magnetic_order": "none"}, "notes_on_the_results": {"on_the_method": {"known_error": "In our tests on 19 crystals other than halides to which it gave over 6 eV, HSE06 missed the measured gap, mostly an edge of absorption, by 0.65 eV on average, and was usually too narrow."}}, "run_times": {"this_property": ["HSE06 single point with band energies, 2 runs (21 atoms): 14 s (16 k-points, bands at 1 k-point) and 42 s (3×3×3 k-mesh, bands at 4 k-points) on 16 vCPUs (Intel Xeon).", "HSE06+SOC single point with band energies (21 atoms, 16 k-points, bands at 1 k-point): 4.3 min on 32 vCPUs (Intel Xeon).", "Together these used 2.6 vCPU-hours."]}}